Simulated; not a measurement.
{"formula": "Pb2V2O5(SeO3)2", "space_group": "P-1", "property": "the gap and the moments in HISS, a hybrid with two range separations", "method": {"name": "a middle-range hybrid, starting from the crystal as relaxed in r²SCAN", "program": "dft", "run_in": "HISS", "in_general": "HISS has exact exchange only at middle range (Lucero et al., 2012). Spin–orbit coupling and zero-point motion are left out. Allowing for those, in our tests it usually beat HSE06 in main-group semiconductors above 1.5 eV (tetrahedral ones mostly within 0.3), copper and silver halides, and wide-gap ionic crystals, though there it stays too narrow. Narrower gaps were too wide, and transition-metal oxides' by up to 3 eV. The DFT code gives the levels and the moments, and our own scripts find the band edges among them.", "caveats": ["Spin–orbit coupling, which is left out, may narrow this gap. In our tests on 186 insulators with lead, pooled over methods from PBE and r²SCAN to hybrids and G₀W₀, it took 0.3 eV off the gap in the median, and up to 1.4.", "The authors of HISS fitted its three parameters partly to the band gaps of a small set of solids, and this crystal may have been among them."]}, "notes": ["The DFT code calculated the crystal as relaxed in r²SCAN, with no atom moved, in HISS, which has exact exchange only at middle range, on PBE: at most 36%, where two electrons are 0.8 Å apart, and none where they meet or are far apart."], "values": {"band_gap_by_HISS_in_eV": 4.16, "excess_of_the_least_direct_gap_over_the_band_gap_by_HISS_in_eV": 0.03}, "structure": {"cell": {"a": 6.864, "b": 7.191, "c": 9.865, "alpha": 96.62, "beta": 93.55, "gamma": 95.54}, "sites": [["Pb", "2i", 0.1308, 0.4494, 0.2516], ["Pb", "2i", 0.1761, 0.1435, 0.8937], ["V", "2i", 0.333, 0.9433, 0.2474], ["V", "2i", 0.3403, 0.8387, 0.5507], ["Se", "2i", 0.3347, 0.661, 0.9525], ["Se", "2i", 0.3407, 0.4032, 0.5993], ["O", "2i", 0.119, 0.75, 0.9224], ["O", "2i", 0.1204, 0.7327, 0.532], ["O", "2i", 0.1345, 0.7827, 0.2253], ["O", "2i", 0.23, 0.3945, 0.7458], ["O", "2i", 0.2575, 0.1216, 0.1764], ["O", "2i", 0.2659, 0.471, 0.0364], ["O", "2i", 0.3328, 0.0226, 0.4328], ["O", "2i", 0.3666, 0.9745, 0.7078], ["O", "2i", 0.4472, 0.7008, 0.3709], ["O", "2i", 0.4512, 0.819, 0.0893], ["O", "2i", 0.4609, 0.6306, 0.6261]], "relaxed_in": "r²SCAN", "starting_structure": "a measured one from the Crystallography Open Database"}, "notes_on_the_results": {"notes": ["Band gap (HISS): 4.16 eV, indirect, from a point near k = (0.34, 0.11, −0.43) to a point near k = (−0.44, 0.37, 0.36). The least direct gap is 4.19 eV, at a point near k = (0.45, 0.34, −0.57). Spin–orbit coupling, which is left out, may narrow this gap. In our tests on 186 insulators with lead, pooled over methods from PBE and r²SCAN to hybrids and G₀W₀, it took 0.3 eV off the gap in the median, and up to 1.4. r²SCAN's own gap is 2.65 eV, and its least direct gap is 2.70 eV. Here k is in the reciprocal axes of the conventional cell."]}, "run_times": {"this_calculation": ["HISS single point with band energies (34 atoms, 24 k-points, bands at 7 k-points): 9.4 min on 32 vCPUs (AMD EPYC)."]}}